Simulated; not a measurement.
{"film": "amorphous Zr₂Al₂O₇", "guest": "Bi", "method": "Plane-wave PAW DFT in our DFT code, at Γ, in fixed periodic cells with one added atom of the guest. Many starts were proposed by a learned potential, and r²SCAN found every structure here, with a cutoff of 330 eV, coarse grids and a held total spin. Energies are single points at those structures, with a free spin and the program's search for lower electronic states, in r²SCAN, r²SCAN+rVV10 and PBEsol at 570 eV, and in HSE06 and DD-PBE0 at 510 eV. (The cutoffs are smooth, and the program's warnings quote their upper ends, 10% higher.) Another method may prefer another site, spin or path than r²SCAN's. DD-PBE0 is PBE0 with 1/ε∞ of exact exchange, here 0.26. A full shell with a wide gap was tested for a magnetic state only in r²SCAN. There is no spin–orbit coupling, and no thermal or zero-point term. A cell's highest filled and lowest empty Kohn–Sham levels are given where they lie at the guest, shifted for its images, which can put them outside the gap.", "cells": "The film is modelled by 6 periodic cells, with no surface, which were chosen from 8 for a low energy and a wide gap. First the learned potential PET-MAD-S 1.6 quenched them from the melt at a median rate of about 60 K/ps, with springs to keep hot anions from pairing. r²SCAN, in an earlier build of our DFT code, then aged each by keeping whichever of over 100 local disturbances lowered it, and r²SCAN+rVV10 relaxed it to zero stress. This record uses 2 of them.", "check_against_measurements": "We found no measured energy of solution or charge level to check these against. Ten ions' bonds in silica, two silicate glasses and As₂Se₃ were a mean of 3.7% from those in X-ray absorption, and mostly too long, which missed our mark of 3%. The measured ions have compensating charges nearby, which these lack, and six are in a glass of another composition.", "known_errors": "Cells scatter by a median 0.14 eV, and in 10 trials another seed's first search moved the stablest energy by a mean of 0.15 eV (each about 6% of a typical one), and at worst by 0.65 eV. In cells four times as large, 9 energies at charge +1 moved by a mean of 0.02 eV (about 1%), 16 at +2 by 0.10 eV (2%), and 10 at higher charges by 0.25 eV (5%), and at worst by 0.53 eV. About a tenth of charged sites have a potential that is centred away from the guest, and can be further off. VASP's r²SCAN, at the same structures, differed from 21 energies of solution by a mean of 0.04 eV (1.5%). A search twice as hard found a site over 0.1 eV lower for 16 of 81 charges, and ended that much higher for 3. Real films have rarer and deeper sites, and other defects, than a few small cells do, and their density may differ.", "film_alone": {"atoms_in_a_cell": {"Al": 20, "O": 70, "Zr": 20}, "density_g_per_cm3": 4.74, "r²SCAN_permittivity_at_Γ_as_a_median_of_three_cells": {"static": 15.85, "optical": 3.91}, "gap_at_Γ_eV": {"r²SCAN": 4.27, "r²SCAN+rVV10": 4.26, "PBEsol": 3.74, "HSE06": 5.4, "DD-PBE0": 6.26}}, "definitions": "An energy of solution is that of moving one atom from its own crystal (rhombohedral Bi, relaxed in each semilocal method on a dense mesh), or from the vacuum, to the lowest site found in a cell. Any electrons go to or from the middle of that method's gap. A real contact sets another Fermi level, and each eV higher adds the charge × 1 eV, so a negative energy needn't mean that the metal dissolves. A charge is the whole cell's, and needn't be the guest's oxidation state. Its images are corrected by Kumagai and Oba's scheme. Charges from −1 to +5 were tried. A learned potential relaxed over 100 starts in a cell, in its voids and its bonds, and at each charge r²SCAN relaxed the lowest few and some others. In cell 1 r²SCAN also started from low sites found there for Ca, In and Tl. In cell 2 r²SCAN also started from low sites found there for Sb, Cd and Y. The guest replaces no atom, so a slow reaction with the film could end lower. A charge has values only if r²SCAN leaves no loose electron, hole or spin in the film in at least half of the cells, though the film's own bonds may take up or give a pair of electrons. A level under 0 or over the gap lies in a band. Two of the film's atoms count as bonded up to 0.33 Å over their covalent radii's sum, unless both are Si, Ge, B or P and they share two or more N, O or C neighbours. A bond is listed as broken or made only if their distance also changes by over 0.5 Å, and a metal's contacts with metals, Si or Ge aren't listed.", "stablest_charge_at_mid-gap": {"r²SCAN": "+3", "r²SCAN+rVV10": "+3", "PBEsol": "+3", "HSE06": "+3", "DD-PBE0": "+3"}, "its_mean_energy_of_solution_eV": {"from_its_crystal": {"r²SCAN": 0.58, "r²SCAN+rVV10": 0.24, "PBEsol": 0.21}, "from_the_free_atom": {"r²SCAN": -1.7, "r²SCAN+rVV10": -2.3, "PBEsol": -2.69, "HSE06": -2.16, "DD-PBE0": -2.24}}, "references'_moments_μB": {"the_free_atom": 3.0}, "mean_charge_levels_over_the_valence_edge_eV": {"r²SCAN": {"+5/+4": -0.4, "+4/+3": -0.21, "+3/+1": 3.26, "+1/−1": 3.35}, "r²SCAN+rVV10": {"+5/+4": -0.4, "+4/+3": -0.21, "+3/+1": 3.23, "+1/−1": 3.37}, "PBEsol": {"+5/+4": -0.46, "+4/+3": -0.39, "+3/+1": 2.93, "+1/−1": 3.03}, "HSE06": {"+5/+4": 0.05, "+4/+3": 0.4, "+3/−1": 4.03}, "DD-PBE0": {"+5/+4": 0.47, "+4/+3": 0.84, "+3/−1": 4.48}}, "methods_agree_on": {"the_stablest_charge": true, "the_sign_from_its_crystal": true, "the_sign_from_the_free_atom": true}, "by_charge": {"−1": {"mean_from_its_crystal_eV": {"r²SCAN": 5.26, "r²SCAN+rVV10": 4.94, "PBEsol": 4.63}, "mean_from_the_free_atom_eV": {"r²SCAN": 2.98, "r²SCAN+rVV10": 2.39, "PBEsol": 1.73, "HSE06": 3.15, "DD-PBE0": 3.16}, "r²SCAN_lowest_sites": {"cell 1": {"from_its_crystal_eV": 5.43, "charge_correction_in_that_eV": 0.16, "film's_bonds_changed": {"broken": {"Al–O": 5, "Zr–O": 8}, "made": {"Al–O": 6, "Zr–O": 7}}, "neighbours_Å": "O 2.16, Zr 2.91, Zr 2.97, Zr 3.21", "guest's_Bader_charge_e": -0.04, "cell's_moment_μB": 0, "highest_filled_level": {"over_the_film's_valence_edge_eV": 2.59, "share_on_the_guest": 0.4}, "atoms_within_3.6_Å_of_the_guest_xyz": "O -0.79 1.96 0.42; O 0.60 -2.64 0.62; O 2.66 -1.13 0.32; Zr 1.29 -1.33 2.24; Zr 0.79 2.71 -0.70; O 1.07 -1.70 -2.13; Zr -1.04 -1.36 -2.42; O -2.38 -1.16 1.44; O 0.73 1.56 -2.68; O -0.19 -0.05 3.19; Zr 3.04 0.86 0.56; Al 1.76 -2.62 -0.74; O -1.86 0.46 -2.71; Al -1.94 -0.01 2.70; O -3.45 0.55 -0.30; O 2.07 2.67 1.00; O 2.87 1.70 -1.23; O 2.44 0.43 2.56; O -2.59 -2.10 -1.29"}, "cell 2": {"from_its_crystal_eV": 5.09, "charge_correction_in_that_eV": 0.14, "film's_bonds_changed": {"broken": {"Al–O": 6, "Zr–O": 8}, "made": {"Al–O": 7, "Zr–O": 4}}, "neighbours_Å": "O 2.31, O 2.50, Al 2.96, Zr 3.01", "guest's_Bader_charge_e": -0.09, "cell's_moment_μB": 0, "atoms_within_3.6_Å_of_the_guest_xyz": "O 0.48 1.50 -1.70; O -0.37 -1.22 2.15; O 1.32 -2.51 -0.28; Al -0.58 2.78 0.83; Zr 0.41 -1.98 -2.23; O 2.80 1.11 -0.33; O 1.17 2.77 0.58; O -2.17 -1.94 -0.97; Zr -1.99 0.26 2.32; O 2.36 -0.77 2.00; O -0.43 -0.26 -3.24; O -1.13 2.02 2.36; Al 2.65 -1.87 0.68; O -1.49 2.89 -0.70; Zr 2.57 1.39 1.63; O 2.10 -0.72 -2.51; Al -3.21 -0.53 -0.79; Al 1.92 2.56 -1.10; Zr -1.33 1.83 -2.65"}}}, "0": {"mean_from_its_crystal_eV": {"r²SCAN": 4.33, "r²SCAN+rVV10": 4.01, "PBEsol": 3.82}, "mean_from_the_free_atom_eV": {"r²SCAN": 2.05, "r²SCAN+rVV10": 1.46, "PBEsol": 0.92, "HSE06": 2.05, "DD-PBE0": 2.04}, "r²SCAN_lowest_sites": {"cell 1": {"from_its_crystal_eV": 4.71, "film's_bonds_changed": {"broken": {"Al–O": 5, "Zr–O": 7}, "made": {"Al–O": 6, "Zr–O": 7}}, "neighbours_Å": "O 2.15, O 2.65, Zr 2.96, Zr 2.98", "guest's_Bader_charge_e": 0.39, "cell's_moment_μB": 1.0, "guest's_Hirshfeld_moment_μB": 0.47, "highest_filled_level": {"over_the_film's_valence_edge_eV": 2.13, "share_on_the_guest": 0.41}, "lowest_empty_level": {"over_the_film's_valence_edge_eV": 3.22, "share_on_the_guest": 0.38}, "atoms_within_3.6_Å_of_the_guest_xyz": "O -0.61 2.03 0.36; O 0.71 -2.48 0.61; O -2.11 -1.08 1.41; O 1.21 -1.58 -2.13; Zr -0.92 -1.31 -2.50; Zr 1.50 -1.26 2.25; O 2.82 -1.04 0.34; Zr 0.97 2.81 -0.75; O 0.01 0.02 3.17; O 0.80 1.62 -2.63; Al 1.91 -2.50 -0.74; Al -1.78 0.05 2.73; O -1.72 0.53 -2.74; O -3.27 0.61 -0.28; Zr 3.22 0.95 0.58; O -2.43 -2.03 -1.31; Al -3.33 -1.19 0.02; O 2.90 1.68 -1.24"}, "cell 2": {"from_its_crystal_eV": 3.95, "film's_bonds_changed": {"broken": {"Al–O": 7, "Zr–O": 8}, "made": {"Al–O": 7, "Zr–O": 4}}, "neighbours_Å": "O 2.27, O 2.54, Zr 3.00, Al 3.06", "guest's_Bader_charge_e": 0.37, "cell's_moment_μB": 1.0, "guest's_Hirshfeld_moment_μB": 0.52, "highest_filled_level": {"over_the_film's_valence_edge_eV": 2.6, "share_on_the_guest": 0.45}, "atoms_within_3.6_Å_of_the_guest_xyz": "O 0.58 1.53 -1.58; O -0.26 -1.13 2.26; O -2.00 -1.77 -0.70; O 1.44 -2.44 -0.19; Zr 0.63 -1.97 -2.18; O 2.85 1.07 -0.15; Al -0.46 2.86 0.97; O 1.27 2.70 0.73; Zr -1.87 0.31 2.48; O -0.27 -0.22 -3.14; O 2.39 -0.59 2.02; Al -3.15 -0.44 -0.64; O -1.35 2.97 -0.57; O -0.97 2.04 2.47; O 2.26 -0.66 -2.41; Al 2.76 -1.77 0.79; Al 2.02 2.56 -0.94; Zr -1.22 1.93 -2.57; O -2.78 0.74 -1.90; O -3.38 0.20 0.96; Al 1.35 0.79 -3.19"}}}, "+1": {"mean_from_its_crystal_eV": {"r²SCAN": 2.82, "r²SCAN+rVV10": 2.45, "PBEsol": 2.32}, "mean_from_the_free_atom_eV": {"r²SCAN": 0.54, "r²SCAN+rVV10": -0.1, "PBEsol": -0.58, "HSE06": 0.62, "DD-PBE0": 0.58}, "r²SCAN_lowest_sites": {"cell 1": {"from_its_crystal_eV": 3.49, "charge_correction_in_that_eV": 0.07, "film's_bonds_changed": {"broken": {"Zr–O": 5}, "made": {"Zr–O": 4}}, "neighbours_Å": "O 2.33, O 2.38, O 2.40, O 2.53, O 2.65, Zr 2.88", "guest's_Bader_charge_e": 0.95, "cell's_moment_μB": 0, "highest_filled_level": {"over_the_film's_valence_edge_eV": 1.83, "share_on_the_guest": 0.36}, "atoms_within_3.6_Å_of_the_guest_xyz": "O -0.74 2.19 0.27; O 1.51 0.86 1.64; O -2.39 -0.24 -0.08; O 0.36 -1.91 -1.61; O 1.57 -1.85 1.07; Al 2.56 -0.46 1.08; O 2.78 -0.24 -0.66; Zr -1.92 -1.13 1.83; Zr -0.72 2.24 -1.84; O -1.66 0.90 2.45; Al -0.45 -0.84 -2.96; O 1.25 2.06 -2.19; O -0.98 -2.86 1.23; Zr -2.81 1.76 0.80; Al 2.27 -1.57 -2.04; O -0.20 -1.13 3.25; O -1.41 0.75 -3.07; O 1.42 -0.38 -3.22"}, "cell 2": {"from_its_crystal_eV": 2.15, "charge_correction_in_that_eV": -0.01, "film's_bonds_changed": {"broken": {"Al–O": 18, "Zr–O": 29}, "made": {"Al–O": 21, "Zr–O": 28}}, "neighbours_Å": "O 2.20, O 2.48, Zr 3.44", "guest's_Bader_charge_e": 0.85, "cell's_moment_μB": 0, "highest_filled_level": {"over_the_film's_valence_edge_eV": 2.66, "share_on_the_guest": 0.48}, "atoms_within_3.6_Å_of_the_guest_xyz": "O -0.18 -1.84 -1.19; O -0.17 -2.03 1.42; O -0.24 0.38 2.82; O -0.73 0.90 -2.75; O -2.69 -0.44 1.24; Al 0.77 -1.57 -2.59; O 1.74 -0.08 -2.82; O -0.44 3.22 -0.74; Al -0.29 -3.34 -0.05; O 2.07 -0.90 2.51; Zr -1.67 -1.05 2.75; O -2.68 2.01 -0.53; Zr 3.12 0.57 -1.34; O 3.15 1.32 0.69; Al 1.63 -2.50 1.82; Al -3.52 0.28 -0.10"}}}, "+3": {"mean_from_its_crystal_eV": {"r²SCAN": 0.58, "r²SCAN+rVV10": 0.24, "PBEsol": 0.21}, "mean_from_the_free_atom_eV": {"r²SCAN": -1.7, "r²SCAN+rVV10": -2.3, "PBEsol": -2.69, "HSE06": -2.16, "DD-PBE0": -2.24}, "r²SCAN_lowest_sites": {"cell 1": {"from_its_crystal_eV": 1.18, "charge_correction_in_that_eV": 0.44, "film's_bonds_changed": {"broken": {"Al–O": 13, "Zr–O": 20}, "made": {"Al–O": 15, "Zr–O": 22}}, "neighbours_Å": "O 2.20, O 2.25, O 2.35, O 2.53, O 2.58, O 2.62, O 2.63, O 2.72", "guest's_Bader_charge_e": 1.98, "cell's_moment_μB": 0, "highest_filled_level": {"over_the_film's_valence_edge_eV": -0.59, "share_on_the_guest": 0.14}, "atoms_within_3.6_Å_of_the_guest_xyz": "O 1.15 -0.04 -1.87; O -1.24 -1.34 -1.32; O 1.84 -0.76 1.25; O -2.36 0.19 0.88; O -0.83 2.44 0.07; O -0.73 -1.79 1.76; O 1.83 1.89 0.07; O -1.51 1.10 -1.98; Al 0.95 -1.69 2.44; O -0.95 0.74 2.94; Al -1.95 -0.68 2.46; Zr -0.49 -0.38 -3.15; Al 0.65 3.09 0.73; Zr 3.32 0.25 0.25; Zr -3.12 0.06 -1.21; Zr -1.99 2.12 1.82; Al -1.14 2.85 -1.71"}, "cell 2": {"from_its_crystal_eV": -0.02, "charge_correction_in_that_eV": 0.52, "film's_bonds_changed": {"broken": {"Al–O": 18, "Zr–O": 29}, "made": {"Al–O": 21, "Zr–O": 28}}, "neighbours_Å": "O 2.12, O 2.17, O 2.19, O 2.46", "guest's_Bader_charge_e": 1.92, "cell's_moment_μB": 0, "atoms_within_3.6_Å_of_the_guest_xyz": "O -2.05 -0.24 0.49; O -0.01 -1.61 -1.45; O 0.01 -1.88 1.11; O -0.18 0.56 2.39; O 2.19 -0.72 2.10; Zr -1.62 -0.85 2.53; Al -0.10 -3.23 -0.42; Al 0.91 -1.37 -2.90; Al 1.84 -2.38 1.47; O -2.44 2.16 -0.93; Al -3.32 0.45 -0.54; O -0.63 1.10 -3.16; O 1.80 0.17 -2.92; O 3.16 1.45 0.26; O 1.76 -3.12 -0.19; O -0.21 3.41 -1.14"}}}, "+4": {"mean_from_its_crystal_eV": {"r²SCAN": 2.93, "r²SCAN+rVV10": 2.58, "PBEsol": 2.47}, "mean_from_the_free_atom_eV": {"r²SCAN": 0.65, "r²SCAN+rVV10": 0.04, "PBEsol": -0.44, "HSE06": 0.14, "DD-PBE0": 0.05}, "r²SCAN_lowest_sites": {"cell 1": {"from_its_crystal_eV": 3.77, "charge_correction_in_that_eV": 0.99, "film's_bonds_changed": {"broken": {"Al–O": 14, "Zr–O": 20}, "made": {"Al–O": 15, "Zr–O": 22}}, "neighbours_Å": "O 2.15, O 2.19, O 2.28, O 2.34, O 2.46, O 2.63, O 2.64, O 2.70", "guest's_Bader_charge_e": 2.16, "cell's_moment_μB": 1.0, "guest's_Hirshfeld_moment_μB": 0.16, "highest_filled_level": {"over_the_film's_valence_edge_eV": -0.9, "share_on_the_guest": 0.15}, "lowest_empty_level": {"over_the_film's_valence_edge_eV": -0.31, "share_on_the_guest": 0.18}, "atoms_within_3.6_Å_of_the_guest_xyz": "O 1.18 0.03 -1.80; O -1.15 -1.36 -1.27; O 1.78 -0.70 1.24; O -2.17 0.17 0.86; O -0.71 2.35 0.10; O -0.66 -1.80 1.80; O -1.44 1.08 -1.94; O 1.92 1.90 0.10; Al 1.00 -1.68 2.48; O -0.88 0.74 2.96; Zr -0.43 -0.39 -3.15; Al -1.88 -0.69 2.51; Al 0.75 3.08 0.77; Zr -3.07 0.03 -1.23; Zr 3.36 0.28 0.27; Zr -1.92 2.13 1.85; Al -1.06 2.83 -1.69"}, "cell 2": {"from_its_crystal_eV": 2.09, "charge_correction_in_that_eV": 0.77, "film's_bonds_changed": {"broken": {"Al–O": 19, "Zr–O": 29}, "made": {"Al–O": 20, "Zr–O": 29}}, "neighbours_Å": "O 2.12, O 2.17, O 2.18, O 2.46", "guest's_Bader_charge_e": 1.92, "cell's_moment_μB": 1.0, "atoms_within_3.6_Å_of_the_guest_xyz": "O -2.04 -0.24 0.50; O -0.02 -1.61 -1.45; O 0.01 -1.87 1.12; O -0.18 0.58 2.39; Zr -1.63 -0.81 2.53; O 2.20 -0.70 2.11; Al -0.09 -3.22 -0.40; Al 0.90 -1.37 -2.89; Al 1.84 -2.36 1.48; O -2.43 2.17 -0.93; Al -3.32 0.46 -0.52; O -0.63 1.11 -3.16; O 1.81 0.16 -2.94; O 3.16 1.47 0.25; O 1.75 -3.11 -0.18"}}}, "+5": {"mean_from_its_crystal_eV": {"r²SCAN": 5.47, "r²SCAN+rVV10": 5.11, "PBEsol": 4.79}, "mean_from_the_free_atom_eV": {"r²SCAN": 3.19, "r²SCAN+rVV10": 2.56, "PBEsol": 1.89, "HSE06": 2.78, "DD-PBE0": 2.71}, "r²SCAN_lowest_sites": {"cell 1": {"from_its_crystal_eV": 6.08, "charge_correction_in_that_eV": 1.76, "film's_bonds_changed": {"broken": {"Al–O": 10, "Zr–O": 18}, "made": {"Al–O": 13, "Zr–O": 21}}, "neighbours_Å": "O 2.03, O 2.07, O 2.07, O 2.09, O 2.18, O 2.20", "guest's_Bader_charge_e": 2.62, "cell's_moment_μB": 0, "lowest_empty_level": {"over_the_film's_valence_edge_eV": 0.73, "share_on_the_guest": 0.25}, "atoms_within_3.6_Å_of_the_guest_xyz": "O -0.47 0.85 -1.78; O 1.46 -0.11 1.46; O -1.28 1.42 0.81; O -1.02 -1.12 1.45; O 0.02 -1.89 -1.08; O 1.85 0.01 -1.19; O -2.72 -0.78 -0.56; Al 1.25 1.14 -2.53; Al -1.83 -2.07 -1.45; Al 1.53 -1.61 -2.19; Zr -2.76 0.24 1.75; Zr 0.19 -0.56 3.24; Al -0.80 3.13 1.14; Zr 3.53 -0.45 0.09; Al -1.26 2.45 -2.29; O 0.95 -0.41 -3.44"}, "cell 2": {"from_its_crystal_eV": 4.85, "charge_correction_in_that_eV": 1.31, "film's_bonds_changed": {"broken": {"Al–O": 18, "Zr–O": 29}, "made": {"Al–O": 21, "Zr–O": 29}}, "neighbours_Å": "O 2.12, O 2.17, O 2.20, O 2.47", "guest's_Bader_charge_e": 1.94, "cell's_moment_μB": 0.0, "atoms_within_3.6_Å_of_the_guest_xyz": "O -2.04 -0.26 0.50; O -0.01 -1.62 -1.44; O 0.01 -1.89 1.13; O -0.17 0.56 2.40; Zr -1.60 -0.86 2.52; O 2.21 -0.73 2.12; Al -0.09 -3.25 -0.41; Al 0.93 -1.40 -2.88; O -2.43 2.12 -0.93; Al 1.84 -2.38 1.48; Al -3.32 0.42 -0.52; O -0.61 1.08 -3.16; O 1.83 0.13 -2.93; O 3.17 1.43 0.27; O -0.20 3.39 -1.14; O 1.76 -3.13 -0.17"}}}}, "charges_with_no_value": {"+2": "In r²SCAN an electron lies in the film, away from the guest, in most or all of the cells."}, "doubts": ["Some of these results are doubtful; see the notes after them."], "notes_on_the_results": {"doubts": ["At charge +3 in cell 1, the film ends 0.26 eV lower in r²SCAN once the guest is taken out again, and that gain isn't counted.", "At charge +4 in cell 1, the film ends 0.26 eV lower in r²SCAN once the guest is taken out again, and that gain isn't counted.", "At charge +4 in cell 2, in r²SCAN, r²SCAN+rVV10, PBEsol, HSE06 and DD-PBE0, a hole lies in the film, or in a new bond between its anions.", "At charge +5 in cell 2, in r²SCAN, r²SCAN+rVV10, PBEsol, HSE06 and DD-PBE0, a hole lies in the film, or in a new bond between its anions.", "At charge +5 in cell 2, the state in r²SCAN+rVV10, PBEsol, HSE06 and DD-PBE0 has a moment of about 2 μB, but the structure was found with 0.", "At charge +5 in cell 2, the state in r²SCAN has opposite spins on different atoms, but the structure was found without spin.", "At charge +5 in cell 2, the program questions the state or energy in r²SCAN (lower_state_not_reached).", "At charge +5, the cells' sites rank quite differently in HSE06 and DD-PBE0 than in r²SCAN, so the mean there is probably too high, and its levels unsure."]}, "run_times": ["the guest's starting places, by geometry alone, 2 runs: 5 to 10 s each on 4 vCPUs (AMD EPYC 9755).", "relaxations with a learned potential, and not DFT, 28 runs (111 atoms): 6 to 27 s each on one shared H100.", "relaxations at each charge, in r²SCAN at the searches' cutoff, in our DFT code, 2 runs (111 atoms): 196 to 230 s each on one H100.", "relaxations at each charge, in r²SCAN at the searches' cutoff, in our DFT code, 16 runs (111 atoms): 109 to 1,648 s each on 4 vCPUs (AMD EPYC 9755).", "relaxations of the film with the guest taken out, in r²SCAN at the searches' cutoff, in our DFT code, 11 runs (110 atoms): 289 to 1,585 s each on 4 vCPUs (AMD EPYC 9755).", "single points in r²SCAN, with the search for lower states, in our DFT code, 12 runs (110 atoms): 74 to 547 s each on 8 vCPUs (AMD EPYC 9755).", "single points in r²SCAN, then r²SCAN+rVV10, then PBEsol, with the search for lower states, in our DFT code, 16 runs (110 to 111 atoms): 90 to 1,005 s each on 8 vCPUs (AMD EPYC, AMD EPYC 9755).", "single points in HSE06, then DD-PBE0, with the search for lower states, in our DFT code, 2 runs (110 atoms): 14 to 20 s each on one H200.", "single points in HSE06, then DD-PBE0, with the search for lower states, in our DFT code, 14 runs (111 atoms): 15 to 58 s each on one H100.", "the free atom in r²SCAN, in our DFT code (1 atoms): 50 s on 8 vCPUs (AMD EPYC).", "the free atom in r²SCAN+rVV10, in our DFT code (1 atoms): 84 s on 8 vCPUs (AMD EPYC).", "the free atom in PBEsol, in our DFT code (1 atoms): 26 s on 8 vCPUs (AMD EPYC).", "the free atom in HSE06, in our DFT code (1 atoms): 40 s on 8 vCPUs (AMD EPYC).", "the free atom in DD-PBE0, in our DFT code (1 atoms): 37 s on 8 vCPUs (AMD EPYC 9755).", "the guest's own crystal, relaxed in r²SCAN, in our DFT code (2 atoms): 26 s on 8 vCPUs (AMD EPYC).", "the guest's own crystal, relaxed in r²SCAN+rVV10, in our DFT code (2 atoms): 35 s on 8 vCPUs (AMD EPYC).", "the guest's own crystal, relaxed in PBEsol, in our DFT code (2 atoms): 16 s on 8 vCPUs (AMD EPYC)."]}